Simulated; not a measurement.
{"formula": "La3PtIn", "space_group": "P2_1/m", "property": "Bader charges", "method": {"name": "r²SCAN, with Bader's analysis of the density", "program": "our DFT code", "known_error": "In our tests on over 100 crystals, our DFT code's and VASP's mean charges of an element differed by 0.01 e in the median, and by about 0.3 e at most, in perchlorates, where our DFT code's match a calculation with all the electrons."}, "notes": ["Sites are numbered by element in the order of the structure's list, and are given only where an element's atoms differ by 0.05 e or more.", "A Bader charge is not an oxidation state: in a salt it's usually smaller, and in an alloy it also counts how the atoms share the space.", "Our own script averages the atoms' charges, and gives any maximum of the density on a bond between two like atoms of a non-metal or metalloid to those atoms.", "Electrons between the atoms, as in an electride, count as an atom's unless the density has a maximum there.", "The values leave out spin–orbit coupling."], "caution": "The crystal's structure or ground state is in some doubt; see the notes after the results.", "structure": {"cell": {"a": 7.382, "b": 4.485, "c": 9.533, "beta": 102.37}, "sites": [["La", "2e", 0.032, 0.25, 0.173], ["La", "2e", 0.5501, 0.25, 0.163], ["La", "2e", 0.6536, 0.25, 0.5862], ["Pt", "2e", 0.7253, 0.25, 0.9097], ["In", "2e", 0.1233, 0.25, 0.5856]], "relaxed_in": "r²SCAN", "starting_structure": "a calculated one from the Alexandria database"}, "values": {"mean_charges_e": {"La": 1.06, "Pt": -2.02, "In": -1.17}, "charges_of_unlike_sites_e": {"La1": 1.27, "La2": 1.17, "La3": 0.74}, "mean_basin_volumes_Å3": {"La": 27.2, "Pt": 35.0, "In": 37.6}}, "ground_state": {"method": "r²SCAN", "program": "our DFT code", "energy_above_hull_meV_per_atom": 100, "magnetic_order": "ferromagnetic", "kind_of_order_is_decided_in_this_method": false}, "notes_on_the_results": {"notes": ["The remaining notes are on the crystal's structure and ground state.", "The magnetic order is undecided, since the lowest states are too close to rank with confidence. DFT often gives a metal weak moments that the real one lacks, so this one's may not be real."]}, "run_times": {"this_property": ["Our DFT code, r²SCAN single point with Bader charges (10 atoms, 280 k-points, spin-polarised): 95 s on 16 vCPUs (Intel Xeon)."]}}